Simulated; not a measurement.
{"formula": "AgSbSO2F6", "space_group": "P2_1/c", "property": "spin–orbit splittings at the band edges", "method": {"name": "r²SCAN with spin–orbit coupling", "program": "dft", "known_error": "In our tests on 11 semiconductors with no atom heavier than tellurium, r²SCAN's split-off energies were typically 5% under the measured ones (in Carrier and Wei, arXiv:cond-mat/0403409), while its gaps are usually too narrow, and its spin splittings have had only one test against measurement (Sakano et al., arXiv:1205.3005)."}, "notes": ["The bands, and so the gap, were made self-consistent with spin–orbit coupling, with no atom moved.", "The crystal has an inversion, which with time reversal keeps every level twofold, so no band's spins are split.", "Coordinates of k are in the reciprocal axes of the conventional cell.", "The remaining notes are on the crystal's structure and ground state.", "r²SCAN puts Cu's and Ag's filled d levels too high, so such a compound's gap is typically 1 to 2 eV too narrow, and can close.", "With spin–orbit coupling a gap in r²SCAN is usually too narrow, so it needn't be nearer the real one than the gap without."], "caution": "The crystal's structure or ground state is in some doubt; see the notes after the results.", "values": {"r²SCAN_gap_without_the_coupling_eV": 2.68, "r²SCAN_gap_with_the_coupling_eV": 2.55, "valence_top_at": "zone-boundary point k = (0.5, 0, 0)", "conduction_bottom_at": "zone-boundary point k = (0.5, 0, −0.5)", "valence_spin_splitting_meV": 0, "valence_spin_splitting_coefficient_α_eV_Å": 0, "conduction_spin_splitting_meV": 0, "conduction_spin_splitting_coefficient_α_eV_Å": 0}, "structure": {"cell": {"a": 7.535, "b": 8.099, "c": 13.231, "beta": 123.58}, "sites": [["Ag", "4e", 0.2068, 0.2426, 0.4666], ["Sb", "4e", 0.132, 0.7407, 0.3742], ["S", "4e", 0.5019, 0.575, 0.7259], ["O", "4e", 0.3639, 0.0459, 0.6449], ["O", "4e", 0.4174, 0.0707, 0.1508], ["F", "4e", 0.0789, 0.6925, 0.4958], ["F", "4e", 0.0698, 0.5344, 0.881], ["F", "4e", 0.1588, 0.2008, 0.2479], ["F", "4e", 0.1745, 0.714, 0.7481], ["F", "4e", 0.2005, 0.5146, 0.3747], ["F", "4e", 0.4245, 0.7188, 0.9928]], "relaxed_in": "r²SCAN", "starting_structure": "a calculated one from the Materials Project"}, "ground_state": {"method": "r²SCAN", "program": "dft", "energy_above_hull_meV_per_atom": 1, "magnetic_order": "none"}, "notes_on_the_results": {"notes": ["Without the coupling, the valence edge at the zone-boundary point k = (0.5, 0, 0) has three levels within 14 meV. With it, the second pair of levels there lies 5.4 meV lower than the first, and the third 59 meV lower. The closest fit to one threefold level has a split-off energy of 56 meV. That doesn't count as a value, since without the coupling another level lies only 21 meV beyond them, and may be among those pairs.", "Without the coupling, the conduction edge isn't a threefold level that lies clear of the other bands, so it gets no split-off energy.", "The remaining notes are on the crystal's structure and ground state.", "The ground state's band edges weren't searched for again with spin–orbit coupling, so its gap with that may be too wide."]}, "run_times": {"this_property": ["r²SCAN+SOC single point with band energies (44 atoms, 18 k-points, with a search for the band edges over many further k-points): 52 s on 16 vCPUs (AMD EPYC)."]}}